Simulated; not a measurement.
{"formula": "Sr2Bi2O5", "space_group": "Ima2", "property": "Bader charges", "method": {"name": "r²SCAN, with Bader's analysis of the density", "program": "our DFT code", "known_error": "In our tests on over 100 crystals, our DFT code's and VASP's mean charges of an element differed by 0.01 e in the median, and by about 0.3 e at most, in perchlorates, where our DFT code's match a calculation with all the electrons."}, "notes": ["Sites are numbered by element in the order of the structure's list, and are given only where an element's atoms differ by 0.05 e or more.", "A Bader charge is not an oxidation state: in a salt it's usually smaller, and in an alloy it also counts how the atoms share the space.", "Our own script averages the atoms' charges, and gives any maximum of the density on a bond between two like atoms of a non-metal or metalloid to those atoms.", "The values leave out spin–orbit coupling.", "The remaining notes are on the crystal's structure and ground state.", "With spin–orbit coupling a gap in r²SCAN is usually too narrow, so it needn't be nearer the real one than the gap without."], "caution": "The crystal's structure or ground state is in some doubt; see the notes after the results.", "structure": {"cell": {"a": 15.73, "b": 6.331, "c": 6.457}, "sites": [["Sr", "8c", 0.1205, 0.0137, 0], ["Bi", "4a", 0, 0, 0.4674], ["Bi", "4b", 0.25, 0.5129, 0.0379], ["O", "4b", 0.25, 0.2064, 0.9247], ["O", "8c", 0.0456, 0.2093, 0.7039], ["O", "8c", 0.146, 0.6363, 0.8644]], "relaxed_in": "r²SCAN", "starting_structure": "a calculated one from the Alexandria database"}, "values": {"mean_charges_e": {"Sr": 1.6, "Bi": 1.74, "O": -1.34}, "charges_of_unlike_sites_e": {"Bi1": 1.8, "Bi2": 1.69}, "mean_basin_volumes_Å3": {"Sr": 17.8, "Bi": 20.9, "O": 16.7}}, "ground_state": {"method": "r²SCAN", "program": "our DFT code", "energy_above_hull_meV_per_atom": 121, "magnetic_order": "none"}, "notes_on_the_results": {"notes": ["The remaining notes are on the crystal's structure and ground state.", "The crystal lies 121 meV per atom above another structure of this formula, one from the Materials Project in space group Pnma.", "Without spin–orbit coupling, a wide gap in r²SCAN of an oxide of Bi is typically within about 10% of the measured edge of absorption."]}, "run_times": {"this_property": ["Our DFT code, r²SCAN single point with Bader charges (18 atoms, 120 k-points): 37 s on 4 vCPUs (AMD EPYC)."]}}